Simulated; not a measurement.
{"formula": "KPm2AgS4", "space_group": "Cmcm", "property": "relaxed structure and formation energy", "method": {"name": "r²SCAN+rVV10", "program": "our DFT code"}, "notes": ["A learned potential took the relaxation's first steps, and DFT finished it. No distortion of lower symmetry was looked for, except any that an order of spins or orbitals brings, so the crystal may be unstable against one.", "The hull is built from a list of measured and predicted phases of these elements, in the same method. Most of those were relaxed by a learned potential and then loosely by DFT, which in a few left the potential's cell as it was.", "The density takes Pm's mass number as 145.", "A label such as S1 counts that element's sites, in the structure's order.", "The formation energy is relative to bcc K, fcc Ag, double hcp Pm and orthorhombic S₈.", "Our list of phases has no other structure of this formula, so none was compared.", "Pm is calculated as trivalent, with its 4f electrons held in the core, so their moment and levels are left out. Its PAW file is pslibrary's, regenerated with an added f projector that was set by agreement with VASP.", "Holding 4f in the core leaves false steps in formation energy from one lanthanide to the next. The energy above the hull mostly cancels these steps. A frozen 4f shell overstates the lanthanides' contraction. In our r²SCAN tests against measured cells, insulators' volumes were typically 2% too large with Pr or Nd and 1 to 2% too small with Dy to Tm, against 0.5% too large with Y, La or Lu.", "Promethium has no stable isotope, so this crystal is radioactive.", "r²SCAN+rVV10 puts Cu's and Ag's filled d levels too high, so such a compound's gap is typically 0.6 to 1.1 eV too narrow, and can close."], "values": {"formation_energy_eV_per_atom": -1.853, "energy_above_hull_meV_per_atom": 9, "band_gap_eV": 1.52, "gap_is_direct": false, "least_direct_gap_eV": 1.63, "density_g_per_cm3": 4.7, "volume_Å3_per_atom": 24.94, "magnetic_order_without_4f_moments": "none", "dimensions_of_bonding": 3, "is_polar": false, "nearest_neighbours_Å": {"Ag–S": 2.51, "Pm–S": 2.81, "K–S": 3.09}, "neighbours": {"K": "8 S (2 at 3.09, 4 at 3.31 and 2 at 3.90 Å) and 3 Ag (2 at 3.68 and 1 at 3.76 Å) [1 more S at 4.49 Å]", "Ag": "4 S at 2.51 Å and 4 Pm at 3.36 Å [AgS₄ tetrahedron]", "Pm": "6 S at 2.81 to 2.89 Å and 2 Ag at 3.36 Å [PmS₆ octahedron, angles 82 to 94°]", "S1": "4 Pm at 2.89 Å and 2 K at 3.90 Å", "S2": "2 Ag at 2.51 Å (110° apart), 2 Pm at 2.84 Å and 2 K at 3.09 Å", "S3": "1 Ag at 2.51 Å, 3 Pm (2 at 2.81 and 1 at 2.82 Å) and 2 K at 3.31 Å"}, "lowest_mixture_of_other_formulas": [{"formula": "KPmS2", "space_group": "R-3m", "share_of_atoms": 0.4, "formation_energy_eV_per_atom": -2.164, "structure_is_by_analogy": true}, {"formula": "Pm2S3", "space_group": "Pnma", "share_of_atoms": 0.375, "formation_energy_eV_per_atom": -2.428, "structure_is_by_analogy": true}, {"formula": "KAg5S3", "space_group": "P-62c", "share_of_atoms": 0.225, "formation_energy_eV_per_atom": -0.383, "structure_is_from": "the Materials Project"}], "energy_above_that_mixture_meV_per_atom": 9}, "structure": {"cell": {"a": 4.107, "b": 13.612, "c": 14.277}, "sites": [["K", "4c", 0, 0.1159, 0.25], ["Ag", "4c", 0, 0.8399, 0.25], ["Pm", "8f", 0, 0.3676, 0.0656], ["S", "4a", 0, 0, 0], ["S", "4c", 0, 0.4459, 0.25], ["S", "8f", 0, 0.2667, 0.6067]], "relaxed_in": "r²SCAN+rVV10", "before_relaxation": {"source": "a calculated one from the Alexandria database", "space_group": "Cmcm", "cell": {"a": 4.133, "b": 13.793, "c": 14.422}, "sites": [["K", "4c", 0, 0.1151, 0.25], ["Ag", "4c", 0, 0.8386, 0.25], ["Pm", "8f", 0, 0.3678, 0.0653], ["S", "4a", 0, 0, 0], ["S", "4c", 0, 0.4439, 0.25], ["S", "8f", 0, 0.2645, 0.6048]]}}, "notes_on_the_results": {"notes": ["Through its 4 S, Ag shares edges with 4 Pm, and corners with 2 Ag (Ag–S–Ag 110°) and 2 Pm. Through its 6 S, Pm shares edges with 2 Ag and 5 Pm, and corners with 1 Ag and 3 Pm (Pm–S–Pm 136 to 180°). That count leaves out K.", "No moments survive from a start with parallel spins.", "The band gap is indirect, from Γ to the zone-boundary point k = (0, 1, 0). The least direct gap lies at the zone-boundary point k = (0, 1, 0). Here k is in the reciprocal axes of the conventional cell."], "on_the_method": {"known_error": "On compounds with a large volume per atom in our tests, it missed measured formation enthalpies by 0.06 eV per atom and volumes by 1.7% on average. Its competing phases and elements may have used any of our builds. Put on one zero, their energies agreed within 0.13 meV per atom in nine of ten, but about one magnetic run in fifty ended in another state."}}, "run_times": {"relaxation_and_ground_state": ["The learned potential PET-OMat, first guess at the structure, which DFT may not use (16 atoms): 6 s on 4 vCPUs (Intel Xeon).", "Our DFT code, r²SCAN+rVV10 single point, 2 runs (16 atoms): 26 s (24 k-points, spin-polarised) and 40 s (96 k-points) on 4 vCPUs (Intel Xeon).", "Our DFT code, r²SCAN+rVV10 relaxation (16 atoms, 24 k-points, 5 steps): 10 s on 16 vCPUs (Intel Xeon).", "Our DFT code, r²SCAN+rVV10 single point with band energies (16 atoms, 24 k-points, bands at 60 k-points): 6 s on 16 vCPUs (AMD EPYC).", "Our DFT code, r²SCAN+rVV10 single point with band energies (16 atoms, 24 k-points, bands at 10 k-points): 27 s on 4 vCPUs (Intel Xeon).", "Together these used 11 vCPU-minutes."]}}